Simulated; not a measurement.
{"formula": "Al2CTe", "space_group": "I-42d", "property": "lattice thermal conductivity", "of": {"temperature_K": 300}, "method": {"name": "the phonons' Boltzmann equation with three-phonon, four-phonon and isotope scattering, and wave-like tunnelling between branches, on forces from r²SCAN", "program": "The DFT code, phono3py 4.13 and FourPhonon 1.3, with our own scripts for the force constants", "known_error": "In our test of r²SCAN near 300 K on 44 crystals that are bonded in three dimensions, it lay typically 13% above single crystals' measured values and 50% above polycrystals', and one in ten was off by a factor of 2."}, "notes": ["The crystal is taken as perfectly ordered, and any mixing of its elements on one kind of site, as in a solid solution, would usually lower the conductivity, and greatly if their masses differ widely.", "The conductivity is a mean over directions, for the perfect lattice as it is at 0 K, whether or not that survives to this temperature.", "The force constants were fitted to the forces in 140 randomly displaced supercells, with Born charges found by perturbation theory with r²SCAN.", "The strongest bonds set the cubic forces' share, which says little of a loosely held atom.", "The carriers' medians are weighted by the heat that each mode carries, and that of the free path needn't be the product of the other two. These medians follow whichever modes still carry the heat, so more scattering can raise them.", "Branches are counted from the lowest at each wavevector.", "The phonons' mesh has 1,210 wavevectors, and a listed mode's share of the heat is that of all its equivalent wavevectors together. The modes nearest Γ also stand for the longer waves that the mesh misses, so their shares, and those of the lowest frequencies, depend on the mesh.", "Tunnelling between branches is in the conductivity, and is left out of the shares of the heat and of the medians.", "The grains' walls are taken to scatter every phonon.", "Wavevectors q are in the reciprocal axes of the conventional cell.", "The values leave out spin–orbit coupling.", "The remaining notes are on the crystal's structure and ground state.", "With spin–orbit coupling a gap in r²SCAN is usually too narrow, so it needn't be nearer the real one than the gap without."], "caution": "The crystal's structure or ground state is in some doubt; see the notes after the results.", "values": {"conductivity_W_per_m_K": 21, "conductivity_by_axis_W_per_m_K": {"a": 20, "b": 20, "c": 23}, "isotopically_pure_conductivity_W_per_m_K": 22, "conductivity_in_100_nm_grains_W_per_m_K": 8.4, "frequency_below_which_heat_is_carried_in_100_nm_grains_cm-1": {"50%": 85, "90%": 280}, "percent_of_heat_by_the_lowest_three_branches_in_100_nm_grains": 66, "lattice_thermal_diffusivity_mm2_per_s": 12, "isochoric_heat_capacity_MJ_per_m3_K": 1.75, "heat_carriers": {"median_free_path_nm": 190, "median_speed_km_per_s": 3.3, "median_lifetime_ps": 53, "percent_of_heat_capacity_that_carries_half_the_heat": 0.94}, "frequency_below_which_heat_is_carried_cm-1": {"50%": 61, "90%": 202}, "percent_of_heat_by_frequency_cm-1": {"0 to 50": 37, "50 to 100": 47, "100 to 150": 6, "150 to 200": 0, "200 to 250": 4, "250 to 300": 3, "over 300": 3}, "percent_of_heat_by_branch": {"1": 32, "2": 28, "3": 25, "4": 2, "5": 1, "6": 1, "7 to 24": 11}, "modes_that_carry_the_most_heat": [{"branch": 3, "at": "q = (1/11, 0, 0)", "equivalent_wavevectors": 4, "frequency_cm-1": 33, "speed_km_per_s": 5.9, "lifetime_ps": 190, "percent_of_heat": 5.0}, {"branch": 3, "at": "q = (1/11, 0, 1/5)", "equivalent_wavevectors": 8, "frequency_cm-1": 56, "speed_km_per_s": 5.8, "lifetime_ps": 81, "percent_of_heat": 4.0}, {"branch": 2, "at": "q = (1/11, 0, 0)", "equivalent_wavevectors": 4, "frequency_cm-1": 25, "speed_km_per_s": 4.3, "lifetime_ps": 240, "percent_of_heat": 3.4}, {"branch": 3, "at": "q = (0, 0, 1/5)", "equivalent_wavevectors": 2, "frequency_cm-1": 36, "speed_km_per_s": 5.2, "lifetime_ps": 260, "percent_of_heat": 3.4}, {"branch": 1, "at": "q = (1/11, 0, 1/5)", "equivalent_wavevectors": 8, "frequency_cm-1": 25, "speed_km_per_s": 2.9, "lifetime_ps": 220, "percent_of_heat": 2.7}, {"branch": 2, "at": "q = (1/11, 1/11, 1/5)", "equivalent_wavevectors": 8, "frequency_cm-1": 39, "speed_km_per_s": 3.6, "lifetime_ps": 130, "percent_of_heat": 2.1}, {"branch": 2, "at": "q = (1/11, 0, 1/5)", "equivalent_wavevectors": 8, "frequency_cm-1": 37, "speed_km_per_s": 4.1, "lifetime_ps": 75, "percent_of_heat": 1.9}, {"branch": 1, "at": "q = (2/11, 1/11, 1/5)", "equivalent_wavevectors": 16, "frequency_cm-1": 45, "speed_km_per_s": 3.7, "lifetime_ps": 63, "percent_of_heat": 1.9}], "heat_capacity_weighted_anharmonic_linewidth_percent_of_frequency": 0.49, "cubic_forces_at_classical_thermal_displacements_percent_of_harmonic": 15, "four_phonon_percent_of_heat_carrying_phonons_scattering": 3, "tunnelling_percent_of_conductivity": 1}, "structure": {"cell": {"a": 5.453, "c": 10.042}, "sites": [["Al", "8d", 0.1352, 0.25, 0.125], ["C", "4a", 0, 0, 0], ["Te", "4b", 0, 0, 0.5]], "relaxed_in": "r²SCAN", "starting_structure": "a calculated one from the Alexandria database"}, "ground_state": {"method": "r²SCAN", "program": "dft", "energy_above_hull_meV_per_atom": 103, "magnetic_order": "none"}, "notes_on_the_results": {"notes": ["The conductivity would be 4% higher without four-phonon scattering, and unchanged in the relaxation-time approximation.", "Our own correction for the longest sound waves, which phono3py's mesh samples poorly, gives 13% of the conductivity.", "By the fitted force constants, the lowest optical mode at Γ is 119 cm⁻¹, moving the atoms mostly perpendicular to c, with 83% of its kinetic energy on Te and 17% on Al; and the lowest mode of the waves that double the cell, at q = (1/2, 1/2, 0), is 81 cm⁻¹, with 85% of its kinetic energy on Te and 13% on Al.", "A separate calculation of its harmonic spectrum, by frozen waves, found no imaginary mode at its own wavevectors.", "The remaining notes are on the crystal's structure and ground state.", "Without spin–orbit coupling, a narrow gap in r²SCAN of a compound of Sb, Te, Hg or Tl can be too wide as well as too narrow."]}, "run_times": {"this_property": ["Drawing of randomly displaced supercells: 2 s on 4 vCPUs (AMD EPYC).", "r²SCAN single point, 46 runs: from 9 s (24 atoms, 32 k-points) to 20 s (40 atoms, 24 k-points) on 16 vCPUs (AMD EPYC), summing to 8.7 min.", "r²SCAN single point, 98 runs: from 10 s (24 atoms, 12 k-points) to 31 s (40 atoms, 9 k-points) on 4 vCPUs (AMD EPYC), summing to 31 min.", "r²SCAN DFPT permittivity and Born charges with their ground state (8 atoms, 147 k-points, 8×8×8 k-mesh for the density and further k-points of its own for the field's response): 23 s on 16 vCPUs (AMD EPYC).", "phono3py and FourPhonon, phonon Boltzmann transport with three-phonon scattering and randomly sampled four-phonon processes, after a fit of force constants to given forces (8 atoms, 1,210 three-phonon q-points): 2.6 min on 16 vCPUs (Intel Xeon).", "Together these used 5.2 vCPU-hours."]}}